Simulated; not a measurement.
{"formula": "Al(NH3)2I3", "space_group": "C2/m", "property": "relaxed structure and formation energy", "method": {"name": "r²SCAN+rVV10", "program": "dft", "known_error": "On molecular and organic crystals with hydrogen in our tests, none with a Hubbard U, it put 14 formation energies 0.1 eV per atom below their measured enthalpies, and made volumes 5% too small, on average. Its competing phases and elements may have used any of our builds. Put on one zero, their energies agreed within 0.13 meV per atom in nine of ten, but about one magnetic run in fifty ended in another state."}, "notes": ["The values with spin–orbit coupling rest on a further run, with no atom moved. All the others leave it out.", "The hull is built from a list of measured and predicted phases of these elements, in the same method. Most of those were relaxed by a learned potential and then loosely by DFT, which in a few left the potential's cell as it was.", "The formation energy leaves out zero-point energy, which matters with so much hydrogen, and in our tests those of compounds rich in N–H bonds lay 0.06 to 0.19 eV per atom below their measured enthalpies.", "A label such as H1 counts that element's sites, in the structure's order.", "The formation energy is relative to fcc Al, N₂ molecules, H₂ molecules and solid I₂.", "Our list of phases has no other structure of this formula, so none was compared.", "The gap in r²SCAN+rVV10 is typically 20 to 30% too narrow, by our tests."], "structure": {"cell": {"a": 11.984, "b": 5.642, "c": 7.806, "beta": 129.05}, "sites": [["Al", "2a", 0, 0, 0], ["N", "4i", 0.0125, 0, 0.758], ["H", "4i", 0.0869, 0, 0.3938], ["H", "8j", 0.0666, 0.1459, 0.7659], ["I", "2b", 0, 0.5, 0], ["I", "4i", 0.292, 0, 0.2967]], "relaxed_in": "r²SCAN+rVV10", "before_relaxation": {"source": "a calculated one, made by putting other elements into a structure from the Materials Project or the Crystallography Open Database and relaxing it with the learned potential PET-OMat", "space_group": "C2/m", "cell": {"a": 11.65, "b": 5.75, "c": 8.474, "beta": 126.96}, "sites": [["Al", "2a", 0, 0, 0], ["N", "4i", 0.0319, 0, 0.7911], ["H", "4i", 0.0643, 0, 0.3476], ["H", "8j", 0.0888, 0.1439, 0.7999], ["I", "2b", 0, 0.5, 0], ["I", "4i", 0.2899, 0, 0.2854]]}}, "values": {"formation_energy_eV_per_atom": -0.617, "energy_above_hull_meV_per_atom": 32, "cohesive_energy_eV_per_atom": 3.26, "band_gap_eV": 2.75, "gap_is_direct": false, "least_direct_gap_eV": 3.17, "density_g_per_cm3": 3.58, "volume_Å3_per_atom": 17.08, "magnetic_order": "none", "formation_energy_with_spin_orbit_eV_per_atom": -0.611, "band_gap_with_spin_orbit_eV": 2.68, "least_direct_gap_with_spin_orbit_eV": 2.9, "dimensions_of_bonding": 1, "is_polar": false, "nearest_neighbours_Å": {"N–H": 1.02, "Al–N": 1.99, "Al–I": 2.72}, "neighbours": {"Al": "2 N at 1.99 Å (180° apart) and 4 I (2 at 2.72 and 2 at 2.82 Å) [AlN₂I₄ octahedron]", "N": "3 H (1 at 1.02 and 2 at 1.03 Å) and 1 Al at 1.99 Å", "H1": "1 N at 1.02 Å, facing 2 I at 3.39 Å (N–H···I 119°, beyond van der Waals contact), with 1 I to the side at 2.99 Å (N–H···I 104°)", "H2": "1 N at 1.03 Å, facing 1 I at 2.85 Å (N–H···I 167°)", "I1": "2 Al at 2.82 Å (180° apart)", "I2": "1 Al at 2.72 Å"}, "lowest_mixture_of_other_formulas": [{"formula": "NH4I", "space_group": "P4/nmm", "share_of_atoms": 0.5, "formation_energy_eV_per_atom": -0.499, "structure_is_from": "the Materials Project"}, {"formula": "Al(NH3)I3", "space_group": "Pbca", "share_of_atoms": 0.444, "formation_energy_eV_per_atom": -0.69, "structure_is_by_analogy": true}, {"formula": "AlN", "space_group": "P6_3mc", "share_of_atoms": 0.056, "formation_energy_eV_per_atom": -1.678, "structure_is_from": "the Materials Project"}], "energy_above_that_mixture_meV_per_atom": 32}, "notes_on_the_results": {"notes": ["DFT reaches this structure both by itself and after a learned potential has taken the relaxation's first steps. No distortion of lower symmetry was looked for, except any that an order of spins or orbitals brings, so the crystal may be unstable against one.", "Through its 2 N and 4 I, Al shares corners with 2 Al (Al–I–Al 180°).", "The strongest bonds, judged by their lengths, form chains, and the shortest contact between those is H–I at 2.85 Å. Between atoms other than H it is N–N at 3.85 Å.", "No moments survive from a start with parallel spins.", "The band gap is indirect, from the zone-boundary point k = (0.5, 0.5, −0.5) to Γ. The least direct gap lies at Γ. Here k is in the reciprocal axes of the conventional cell."]}, "run_times": {"relaxation_and_ground_state": ["r²SCAN+rVV10 single point, 3 runs (12 atoms): from 6 s (36 k-points) to 18 s (45 k-points, spin-polarised) on 4 vCPUs (Intel Xeon), summing to 39 s.", "r²SCAN+rVV10 relaxation, 4 runs (12 atoms): from 8 s (36 k-points, 6 steps) to 25 s (45 k-points, 9 steps) on 16 vCPUs (Intel Xeon), summing to 59 s.", "r²SCAN+rVV10 single point with band energies (12 atoms, 45 k-points, bands at 104 k-points): 8 s on 16 vCPUs (Intel Xeon).", "r²SCAN+rVV10 single point with band energies (12 atoms, 45 k-points, bands at 40 k-points): 30 s on 4 vCPUs (Intel Xeon).", "r²SCAN+rVV10+SOC single point with band energies (12 atoms, 36 k-points, bands at 12 k-points): 7 s on 16 vCPUs (Intel Xeon).", "Together these used 24 vCPU-minutes."]}}